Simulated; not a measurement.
{"formula": "TlInSe2", "space_group": "I4/mcm", "property": "relaxed structure and ground state", "method": {"name": "rVV10", "program": "VASP 6.6.1", "in_general": "The crystal is relaxed with density functional theory in VASP, a plane-wave PAW code, using rVV10, a nonlocal van der Waals functional, with spin. DFT starts from a learned potential's guess (PET-MAD or PET-OMat) where that lies near the starting structure, and from the starting structure too where the guess goes far. A few collinear magnetic orders are tried wherever a moment survives, and the relaxation keeps the starting symmetry unless such an order lowers it. All this is at 0 K, for perfectly ordered crystals, without zero-point energy, spin–orbit coupling or a Hubbard U. VASP gives the energies, forces and stresses, and our own optimiser moves the atoms and the cell, with the stress corrected for the finite cutoff.", "caveats": ["Spin–orbit coupling, which is left out, may narrow or close this gap. In our tests on 202 insulators with thallium, pooled over methods from PBE and r²SCAN to hybrids and G₀W₀, it took 0.15 eV off the gap in the median, and up to 1.0."]}, "values": {"volume_Å3_per_atom": 29.36, "density_g_per_cm3": 6.75, "formation_energy_eV_per_atom": -0.506, "band_gap_eV": 0.61, "least_direct_gap_eV": 0.61, "magnetic_order": "none"}, "structure": {"cell": {"a": 8.195, "c": 6.995}, "sites": [["Tl", "4a", 0, 0, 0.25], ["In", "4b", 0, 0.5, 0.25], ["Se", "8h", 0.1749, 0.6749, 0]], "relaxed_in": "rVV10", "starting_structure": "a measured one from the Crystallography Open Database", "before_relaxation": {"space_group": "I4/mcm", "cell": {"a": 8.064, "c": 6.833}, "sites": [["Tl", "4a", 0, 0, 0.25], ["In", "4b", 0, 0.5, 0.25], ["Se", "8h", 0.174, 0.674, 0]]}}, "measured": ["Measured at an unlisted temperature: a = 8.064 Å and c = 6.833 Å (Banys et al., Materials Letters 9, 269, 1990; COD 1537727). The relaxed volume is 5.7% larger. In the measured cell, the relaxed fractional coordinates put every atom within 0.01 Å of its measured place."], "notes_on_the_results": {"notes": ["Relaxed TlInSe₂: space group I4/mcm, 8 atoms in the primitive cell, 29.36 Å³ per atom, 6.75 g/cm³", "Neighbours: Tl has 8 Se at 3.49 Å and 2 Tl at 3.50 Å. In has 4 Se at 2.68 Å [InSe₄ tetrahedron, angles 98 to 115°]. Se has 2 In at 2.68 Å (82° apart) and 4 Tl at 3.49 Å. The shortest In–In distance is 3.50 Å.", "Formation energy: −0.506 eV per atom, from hcp Tl (space group P6_3/mmc), fcc In (space group Fm-3m, not its usual form) and trigonal Se (space group P3_121).", "Magnetism: no moments survive from a start with parallel spins.", "Band gap (rVV10): 0.61 eV, direct, at the zone-boundary point k = (1, 0, 0). Spin–orbit coupling, which is left out, may narrow or close this gap. In our tests on 202 insulators with thallium, pooled over methods from PBE and r²SCAN to hybrids and G₀W₀, it took 0.15 eV off the gap in the median, and up to 1.0. Here k is in the reciprocal axes of the conventional cell."]}, "run_times": {"this_calculation": ["VASP, rVV10 single point (8 atoms, 3×3×3 k-mesh, spin-polarised, light settings): 2.0 min on 16 vCPUs (AMD EPYC).", "The learned potential PET-OMat, finite-difference Hessian to precondition DFT's relaxation, 2 runs (8 atoms): 9 s each on 4 vCPUs (AMD EPYC).", "VASP, rVV10 relaxation, 2 runs (8 atoms): 88 s (3×3×3 k-mesh, 4 steps) and 1.8 min (5×5×5 k-mesh, 3 steps) on 16 vCPUs.", "VASP, rVV10 single point with band energies (8 atoms, 5×5×5 k-mesh, bands at 64 k-points): 3.0 min on 16 vCPUs (AMD EPYC).", "Together these used 2.2 vCPU-hours."]}}